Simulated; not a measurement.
{"subject": "Diffusion of one Co adatom on Cu(111) with Ir in a quarter of its top layer", "series": ["Adatoms on Cu(111) with Ir in a quarter of its top layer, in which the adatom changes", "Co adatoms on Cu(111), with a solute in a quarter of its top layer, in which the solute changes"], "substrate": "The cell has Cu₆₀Ir₄ and one adatom, in 10.07 × 10.07 Å at 60°, and is 21.7 Å high. It was cut from the fcc crystal (a = 3.561 Å in r²SCAN+rVV10), with close-packed rows along x, and its lowest 32 atoms are held. The added element's arrangement is a chosen model, p(2×2), and wasn't compared with others, such as mixed, clustered or misfitted ones. The clean slab was relaxed in each semilocal method, also from one random shake, which found nothing lower by over 0.02 eV. No other reconstruction was tried, whatever the real face does.", "method": {"r²SCAN+rVV10": "Plane-wave PAW in the DFT code, with a cutoff of 570 eV (the middle of a smooth one), 3 × 3 k-points centred on Γ, Gaussian smearing of 0.15 eV extrapolated to zero, and a dipole correction. Spin is collinear, with a free moment. Each site and saddle is converged to 0.03 eV/Å on DFT's own forces, and each saddle's DFT curvature along its path is negative or nearly zero, unless a doubt says otherwise. Forces had an SCF tolerance of 1e-6 eV an atom, which is looser than the default. Each energy had the default, and the program's search for lower electronic states.", "PBEsol": "Converged in the same way at its own lattice constant (+0.1%), with a cutoff of 420 eV. Its points began at r²SCAN+rVV10's, and it had no search of its own for other sites or paths.", "RPBE": "Converged in the same way at its own lattice constant (+3.2%), with a cutoff of 420 eV. Its points began at r²SCAN+rVV10's, and it had no search of its own for other sites or paths.", "search": "The learned potential PET-OMat-S v1.0.0, corrected to this case's 20 r²SCAN+rVV10 points, proposed the structures. From 10 unlike places it found 2 sites and traced 5 paths between sites, and 6 exchanges with one surface atom, of which DFT followed the lowest if it came within about 0.6 eV of the hops. Every energy here is DFT's, but which sites a saddle joins, and the stability of each point in other directions, rest on that corrected potential. An exchange that DFT didn't follow can still end far below the adatom's lowest site.", "left_out": "The energies have no zero-point or thermal part, and no spin–orbit coupling. The cell is neutral, and the surface has no defects but those named."}, "known_errors": ["No measurement on a strained, capped, alloyed or partly covered metal was compared. Against 87 measured barriers on flat faces, mostly of metals, r²SCAN+rVV10's median error is 26% (0.08 eV), more often too high than too low, which misses our mark of 20%. Between cases that share an adatom or a substrate and differ by over 0.1 eV, it has the right order in 169 of 186 pairs, with a mean error of 47% of the mean difference. The measurements have errors too, and those of different laboratories sometimes differ severalfold. On the 67 that all three have, the median errors are 25% in r²SCAN+rVV10, 26% in PBEsol and 19% in RPBE.", "Against 26 measured adsorption energies of metal atoms, nearly all on metals, r²SCAN+rVV10's median error is 26% (0.53 eV; always guessing the measured median gives 15%), and it binds too strongly in 21. That misses our mark of 10%.", "A harder search from other starts, begun on another potential, was made for 24 random cases of this sort. It changed none of 31 barriers by over 0.03 eV, and 2 more had a value in only one of the searches. Rearranged structures are only met by chance, and it met one over 0.1 eV below the usual search's lowest in 1 of those cases. In one its lowest site was 1.6 eV (20%) higher.", "In 15 random cases on flat metals, two more layers with a finer k-mesh and more vacuum changed barriers by a mean of 0.01 eV (2% of their mean size) and at most 0.03 eV, and adsorption energies by a mean of 0.04 eV (1% or less of their mean size) and at most 0.14 eV. In 1 case the larger cell gave no barrier. In one more the two cells' lowest sites were unlike structures, 2.8 eV apart.", "In 11 random cases on flat metals, a wider cell changed barriers by a mean of 0.01 eV (3% of their mean size) and at most 0.07 eV, and adsorption energies by a mean of 0.04 eV (1% of their mean size) and at most 0.11 eV. In one more the two cells' lowest sites were unlike structures, 1.1 eV apart."], "meanings": "An adsorption energy is from the clean slab and the free atom, and is negative where the atom binds. A barrier for hopping is the highest saddle on the lowest route that was found from the adatom's lowest site to a copy of it, less that site's energy. A structure counts as rearranged, and not as a site, if an atom of the slab has left its place, or if the adatom lies over 2 Å below where it would touch the slab from above (by covalent radii).", "energies_eV": {"barrier for hopping, in the easiest direction": {"r²SCAN+rVV10": 0.497, "PBEsol": 0.692, "RPBE": 0.648}, "adsorption energy": {"r²SCAN+rVV10": -3.525, "PBEsol": -3.919, "RPBE": -2.916}}, "agreement_between_methods": ["The barrier for hopping spans 0.195 eV among these 3 methods, or 32% of their mean size.", "The adsorption energy spans 1.003 eV among these 3 methods, or 29% of their mean size.", "They agree on the sign of each energy that more than one of them gives."], "rates_per_second": {"about": "At 25, 100, 250 and 400 °C, for crossing one copy of that saddle from the site that its barrier counts from, by transition-state theory with no tunnelling or recrossing. Every method takes r²SCAN+rVV10's prefactors, which treat the adatom alone, on a held slab, as a quantum harmonic oscillator. The prefactors haven't been checked against measurements, and an error of 0.1 eV in a barrier changes a rate 49-fold at 25 °C and 5.6-fold at 400 °C.", "hopping, in the easiest direction": {"prefactor": "2.8e12, 2.8e12, 2.8e12, 2.8e12 (from vibrations of 2.4, 3.1 and 6.6 THz at the site, and 3.0 and 5.9 THz across the saddle)", "r²SCAN+rVV10": "1.1e4, 5.4e5, 4.5e7, 5.3e8", "PBEsol": "5.7e0, 1.3e3, 6.0e5, 1.8e7", "RPBE": "3.1e1, 5.0e3, 1.6e6, 3.9e7", "fastest_over_slowest": "2.0e3, 4.3e2, 76, 29"}}, "routes_in_r²SCAN+rVV10": {"barrier for hopping, in the easiest direction": "Routes of this height span the whole plane. On the corrected potential one of them has 3 moves, of 1.3, 1.3 and 2.8 Å, and advances by (5.0, 0.0) Å."}, "sites_and_saddles_in_r²SCAN+rVV10": {"lowest site": {"place": "an hcp hollow (above an atom of the second layer)", "nearest_neighbours_A": "1 Ir at 2.34, 2 Cu at 2.43", "height_over_the_clean_slab's_outermost_atom_A": 1.84, "most_displaced_atom_of_the_slab": "Cu, by 0.04 Å", "adatom's_Bader_charge_e": 0.34, "adatom's_Hirshfeld_moment_muB": 2.3, "cell's_moment_muB": 2.73, "change_in_the_work_function_eV": -0.71, "atoms_around_the_adatom_A": "Co 0.00 0.00 0.00; Ir 0.00 -1.30 -1.94; Cu -1.28 0.93 -1.84; Cu 1.29 0.93 -1.84; Cu -2.52 -1.28 -1.81; Cu 2.52 -1.28 -1.81; Cu 0.00 3.08 -1.81; Cu 0.00 0.19 -3.98; Cu -1.27 -3.45 -1.85; Cu 1.27 -3.45 -1.85"}, "saddle of the hop": {"energy_over_the_lowest_site_eV": 0.497, "place": "0.2 Å from an fcc hollow (above no atom of the second layer)", "nearest_neighbours_A": "1 Cu at 2.32, 1 Cu at 2.39, 1 Cu at 2.40", "height_over_the_clean_slab's_outermost_atom_A": 1.75, "most_displaced_atom_of_the_slab": "Cu, by 0.17 Å", "adatom's_Bader_charge_e": 0.33, "adatom's_Hirshfeld_moment_muB": 2.15, "cell's_moment_muB": 2.44, "change_in_the_work_function_eV": -0.65, "adatom's_rough_share_of_the_motion_along_the_path": 0.74, "atoms_around_the_adatom_A": "Co 0.00 0.00 0.00; Cu -1.15 -0.69 -1.89; Cu 0.20 1.57 -1.79; Cu 1.48 -0.64 -1.78; Ir -2.32 1.53 -1.81; Ir 0.19 -2.81 -1.82; Ir 2.72 1.55 -1.85; Cu -3.62 -0.64 -1.75; Cu -2.34 -2.85 -1.75; Cu -1.07 0.81 -3.90; Cu 0.19 -1.36 -3.90"}, "other site 1": {"energy_over_the_lowest_site_eV": 0.029, "place": "0.2 Å from an fcc hollow (above no atom of the second layer)", "nearest_neighbours_A": "1 Ir at 2.34, 2 Cu at 2.43", "height_over_the_clean_slab's_outermost_atom_A": 1.84, "most_displaced_atom_of_the_slab": "Cu, by 0.04 Å", "adatom's_Bader_charge_e": 0.35, "adatom's_Hirshfeld_moment_muB": 2.31, "cell's_moment_muB": 2.8, "change_in_the_work_function_eV": -0.73, "atoms_around_the_adatom_A": "Co 0.00 0.00 0.00; Ir 1.11 -0.64 -1.95; Cu -0.17 1.59 -1.83; Cu -1.46 -0.65 -1.83; Cu 2.34 1.56 -1.80; Cu -0.18 -2.80 -1.80; Cu -2.70 1.56 -1.82; Cu 3.61 -0.64 -1.85; Cu 2.36 -2.80 -1.85"}}, "clean_surface": {"work_function_eV": {"r²SCAN+rVV10": 5.21, "PBEsol": 5.24, "RPBE": 4.9}, "top_layer's_d_band_centre_from_the_Fermi_level_eV": {"r²SCAN+rVV10": {"Cu": -2.46, "Ir": -1.74}}}, "free_atom": {"moment_muB": {"r²SCAN+rVV10": 3.0, "PBEsol": 3.0, "RPBE": 3.0}}, "run_times": ["r²SCAN+rVV10 relaxation of a bulk metal in the DFT code (1 atoms): 8 s on 8 vCPUs (AMD EPYC).", "r²SCAN+rVV10 relaxation of a clean slab (64 atoms): 462 s on 16 vCPUs (AMD EPYC).", "search for sites and paths on the learned potential PET-OMat-S v1.0.0 (65 atoms): 127 s on 8 vCPUs (AMD EPYC).", "r²SCAN+rVV10 single points that steer the search in the DFT code, 7 runs (65 atoms): 19 to 44 s each on one H100.", "search for sites and paths on the learned potential PET-OMat-S v1.0.0, corrected to the DFT points so far, 2 runs (65 atoms): 156 to 247 s each on 8 vCPUs (Intel Xeon).", "r²SCAN+rVV10 points that settle a minimum, and its search for lower states, in the DFT code, 2 runs (65 atoms): 49 to 74 s each on one H100.", "r²SCAN+rVV10 points that settle a saddle, and its search for lower states, in the DFT code (65 atoms): 100 s on one H100.", "r²SCAN+rVV10 single point of a clean slab, with the search for lower states, in the DFT code (64 atoms): 494 s on 16 vCPUs (AMD EPYC).", "r²SCAN+rVV10 states of a free atom in the DFT code (1 atoms): 275 s on 8 vCPUs (AMD EPYC).", "r²SCAN+rVV10 single points for the adatom's vibrations in the DFT code, 2 runs (65 atoms): 53 to 70 s each on one H100.", "PBEsol relaxation of a bulk metal in the DFT code (1 atoms): 7 s on 8 vCPUs (AMD EPYC).", "PBEsol relaxation of a clean slab, 2 runs (64 atoms): 34 to 164 s each on 16 vCPUs (AMD EPYC).", "PBEsol single point of a clean slab, with the search for lower states, in the DFT code (64 atoms): 158 s on 16 vCPUs (AMD EPYC).", "PBEsol states of a free atom in the DFT code (1 atoms): 26 s on 8 vCPUs (AMD EPYC).", "PBEsol points that settle a minimum, and its search for lower states, in the DFT code, 2 runs (65 atoms): 29 to 30 s each on one H100.", "PBEsol points that settle a saddle, and its search for lower states, in the DFT code (65 atoms): 66 s on one H100.", "RPBE relaxation of a bulk metal in the DFT code (1 atoms): 6 s on 8 vCPUs (AMD EPYC).", "RPBE relaxation of a clean slab, 2 runs (64 atoms): 25 to 232 s each on 16 vCPUs (AMD EPYC, Intel Xeon).", "RPBE single point of a clean slab, with the search for lower states, in the DFT code (64 atoms): 198 s on 16 vCPUs (AMD EPYC).", "RPBE states of a free atom in the DFT code (1 atoms): 30 s on 8 vCPUs (AMD EPYC).", "RPBE points that settle a minimum, and its search for lower states, in the DFT code, 2 runs (65 atoms): 34 to 37 s each on one H100.", "RPBE points that settle a saddle, and its search for lower states, in the DFT code (65 atoms): 63 s on one H100."]}